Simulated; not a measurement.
{"fragment": "RuO4", "formula": "RuO4", "covered_by": "H*, 20 in the cell, or 14.8 a nm²", "face": "Ru(10-15)", "about": "Part of a network of reactions for the thermal atomic layer deposition of Ru on itself. The slab was cut from the crystal at rev-vdW-DF2's lattice (a = 2.711, c = 4.276 Å), and is 7.2 Å thick, with its lowest 50% of atoms held. It has narrow (0001) terraces, between steps of both close-packed sorts. In rev-vdW-DF2's tests of this slab with Cl, CO and an adatom, a finer k-mesh than the energies' moved an energy of adsorption by up to 0.01 eV (0.6%), a wider cell (where the site was the same) by 0.01 eV (0.6%), and more held layers by 0.13 eV (7.0%), where the percentages are of those energies' mean size.", "method": "Plane-wave PAW DFT in our DFT code. rev-vdW-DF2 made the structures and vibrations, from starts that learned potentials proposed, and r²SCAN+rVV10, optB88-vdW and RPBE are single points on those structures. optB88-vdW is close kin to rev-vdW-DF2, so their agreement shows little. RPBE has no dispersion, so it binds large fragments too weakly, to the slab and to each other. A star marks what is adsorbed. Energies are electronic, with no zero-point energy unless they say so. PET-MAD ran with D3 dispersion. The slab is Ru80, with its lowest 40 atoms held, in a cell of 1.35 nm² by 22.5 Å, with a dipole correction. Its k-mesh is 2×2 shifted for structures and 3×3 for energies, which are extrapolated from a Gaussian smearing of 0.2 eV. Each energy had a search for lower electronic states. rev-vdW-DF2's also tested for a magnet, and the other methods have spin only where it found one. In a bond or a structure the slab's atoms are marked (s) and the layer's (l), and z is from the slab's highest atom under the layer alone. Atoms count as bonded within 1.22 times the sum of their covalent radii plus 0.1 Å, and hollows of different stacking aren't told apart. Wavenumbers are with the slab held still, so by the reduced mass the stretch of a bond to one of its atoms is too low, by up to about half where that atom is much the lighter. The layer is held still too, so the stretch of a heavy atom's bond to one of its light atoms can be several times too low. The layer's copies are spectators, and whatever the equation names is added to them. Every structure has that same count, which stay whole on the slab but are arranged anew, and its energy is taken against the layer alone, as its own search arranged it, which needn't be the lowest way. What is added can squeeze the spectators into the rest of a small cell, which can cost more than on a wide face at this coverage. Only a metal atom that is added, bare or in a complex, may bond to spectators, and not if one of its ligands is their like. Any other bond to one counts as another species, and so as another step. Whether such a layer would form, or last at a process's temperature, isn't tested here.", "the_layer_alone_in_rev-vdW-DF2": {"copies_by_their_bonds": {"H to 2 Ru": 12, "H to 3 Ru": 8}}, "known_errors": ["Against 9 binding energies of H, O and small molecules on Ru, Rh and Ir, derived from measurements, the mean absolute error was 0.33 eV (29% of the mean size) in rev-vdW-DF2, 0.49 (43%) in r²SCAN+rVV10, 0.33 (29%) in optB88-vdW and 0.29 (25%) in RPBE. In rev-vdW-DF2, all of them were too strong. RPBE's error is mostly that of NH₃ and two alkanes, which it binds too weakly or not at all. In rev-vdW-DF2, 7 differences between them of over 0.2 eV (0.61 on average) were 25% off, and 100% had the right sign. So rev-vdW-DF2 missed our pass mark (0.2 eV and 25%, with differences under 50% off and 85% right in sign). Trends between faces are barely tested. No measured case had a halogen, a precursor or a large ligand, or was on Mo or a compound.", "In all 26 whole reactions that were checked against tabulated enthalpies (of metal halides, carbonyls and RuO₄), all four methods put the way from the gaseous precursor to the film too far uphill, by a mean 1.6 to 1.9 eV a molecule (47% to 57% of the mean size). Their spread doesn't show this error, and how it's shared among the steps is unknown.", "That check is of clean faces. Among spectators only two values were checked, water's binding among O on Ru and CO's barrier to burning among O on Rh (with 0.44 of a layer, against the measured 0.5), and the mean absolute error was 0.18 eV (20% of the mean size) in rev-vdW-DF2, 0.33 (37%) in r²SCAN+rVV10, 0.18 (21%) in optB88-vdW and 0.27 (30%) in RPBE. These are too few for a pass.", "A lower arrangement may exist. A fragment that is no step's reactant has seldom had such a start.", "Of 161 random states and tops on covered faces, a search twice as long from another seed found one lower by over 0.1 eV for 29 (18%), by 1.12 eV at most, and only a higher one for 25. It found one for 1 of the 2 that had none.", "In 14 random cases with no spin in the narrower cells, VASP's r²SCAN+rVV10 gave the saddles' heights over their two ends within 0.008 eV of this program's on average (1.0% of their mean size), and 0.04 eV at worst."], "search": "The learned potential PET-MAD relaxed 56 starts, and then 64 changes to the lowest. The starts brought the free molecule down onto the layer or into a hole in it, or took its poses from the clean face, so a lower form may lie behind a barrier. Some were set aside, as it broke up (1 start). Another learned potential relaxed the lowest again. DFT relaxed 5 of the proposed structures.", "reaction": "RuO4(g) → RuO4*", "its_energy_eV": {"covered": {"rev-vdW-DF2": -4.55, "r²SCAN+rVV10": -5.4, "optB88-vdW": -4.4, "RPBE": -2.18, "range": "3.22 eV, 78% of their mean size (1.00 eV without RPBE)", "signs": "agree"}, "clean": {"rev-vdW-DF2": -6.56, "r²SCAN+rVV10": -7.36, "optB88-vdW": -6.55, "RPBE": -4.66}}, "rise_from_the_clean_face_eV": {"rev-vdW-DF2": 2.01, "r²SCAN+rVV10": 1.96, "optB88-vdW": 2.15, "RPBE": 2.48, "range": "0.52 eV, 24% of their mean size (0.19 eV without RPBE)", "signs": "agree"}, "entrance": "PET-MAD pressed the molecule through the layer onto the slab and lifted it off in several ways, and DFT relaxed only the highest point of the lowest one or two, with the height of its centre held and springs that keep its bonds from stretching far, which can raise it. A point whose layer then moved by over 0.8 Å is passed over, so the easiest way in may be lower. It lay 2.0 Å from the slab, and at -0.41 eV against the free molecule in rev-vdW-DF2. So no clear barrier over the gas was seen, but the potential may hide one further in. In rev-vdW-DF2 it takes 1.6 eV/Å to hold it there, so it's on a steep slope, and the top lies elsewhere.", "in_rev-vdW-DF2": {"bonded": "Ru to 4 Ru; O to 2 Ru (×3); O to 3 Ru", "bonded_on_the_clean_face": "Ru to 5 Ru; O to 1 Ru (×2); O to 2 Ru (×2)", "bonds_to_the_slab_Å": {"Ru1–Ru(s)": [2.49, 2.5, 2.86, 3.11], "O2–Ru(s)": [1.98, 2.06], "O3–Ru(s)": [2.12, 2.12, 2.23], "O4–Ru(s)": [2.1, 2.13], "O5–Ru(s)": [1.98, 2.04]}, "own_bonds_Å": {"Ru1–O2": 2.08, "Ru1–O3": 2.07, "Ru1–O4": 1.99, "Ru1–O5": 2.02}, "bader_charge_e": -2.33, "bader_charges_e": {"Ru1": 1.07, "O2": -0.83, "O3": -0.88, "O4": -0.86, "O5": -0.83}, "work_function_eV": {"the_layer_alone": 5.52, "with_it": 5.62}, "wavenumbers_cm-1": "108 160 180 267 286 315 344 355 364 381 414 450 469 478 522", "to_the_nearest_spectators_Å": ["O2–H(l) 2.51", "O4–H(l) 2.62", "O4–H(l) 2.69"], "structure_Å": "Ru1 0.00 0.00 0.89; O2 1.61 -1.24 1.35; O3 -1.28 -1.62 0.73; O4 -1.60 1.20 0.87; O5 1.41 1.37 1.32; Ru(s) 0.65 1.22 -1.61; Ru(s) 0.95 -1.43 -1.70; Ru(s) -1.43 -0.38 -1.12; Ru(s) 2.36 0.07 0.07; Ru(s) 2.52 -2.60 0.09; Ru(s) -1.11 -2.99 -0.88; Ru(s) -3.24 -1.87 -0.03; Ru(s) -1.69 2.33 -0.89; Ru(s) -3.50 0.79 -0.01; Ru(s) 1.95 2.78 0.04; H(l) 0.75 -2.96 -0.27; H(l) -2.22 3.70 0.42; H(l) -4.12 2.11 1.04"}, "doubts": ["Some of these results are doubtful; see the notes after them."], "notes_on_the_results": {"doubts": ["On PET-MAD 26 of 112 starts of RuO4* on the clean face broke up, so it may split as it lands. Its state is only the lowest that stayed whole."]}, "run_times": ["a search for a fragment's layers with the learned potential PET-MAD (112 atoms): 1,544 s on 16 vCPUs (AMD EPYC).", "anneals by molecular dynamics, and relaxations with a learned potential, and not DFT (100 atoms): 58 s on one shared H100.", "relaxations with a learned potential, and not DFT, 2 runs (100 to 105 atoms): 1 s each on one shared H100.", "rev-vdW-DF2 relaxation of a slab in our DFT code, 10 runs (100 to 105 atoms): 67 to 250 s each on 16 vCPUs (AMD EPYC, Intel Xeon).", "rev-vdW-DF2 single point on a slab in our DFT code, with a search for lower electronic states, 7 runs (100 to 105 atoms): 74 to 1,086 s each on 16 vCPUs (AMD EPYC, Intel Xeon).", "a search for a fragment's poses with the learned potential PET-MAD (85 atoms): 963 s on 16 vCPUs (AMD EPYC).", "a search for a fragment's poses among spectators with the learned potential PET-MAD (105 atoms): 714 s on 16 vCPUs (Intel Xeon).", "r²SCAN+rVV10 single point on a slab in our DFT code, with a search for lower electronic states, 4 runs (100 to 105 atoms): 181 to 371 s each on 16 vCPUs (AMD EPYC, Intel Xeon).", "optB88-vdW single point on a slab in our DFT code, with a search for lower electronic states, 4 runs (100 to 105 atoms): 64 to 132 s each on 16 vCPUs (AMD EPYC, Intel Xeon).", "RPBE single point on a slab in our DFT code, with a search for lower electronic states, 4 runs (100 to 105 atoms): 51 to 214 s each on 16 vCPUs (AMD EPYC, Intel Xeon).", "rev-vdW-DF2 force constants of an adsorbate by finite differences in our DFT code (105 atoms): 568 s on 16 vCPUs (AMD EPYC).", "rev-vdW-DF2 relaxation with a molecule's height held in our DFT code, with the learned potential PET-MAD choosing the steps, 2 runs (105 atoms): 235 to 553 s each on 16 vCPUs (Intel Xeon)."]}